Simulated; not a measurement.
{"formula": "Rb3VO3Se", "space_group": "R3c", "property": "relaxed structure and formation energy", "method": {"name": "r²SCAN+rVV10", "program": "dft"}, "notes": ["A learned potential took the relaxation's first steps, and DFT finished it. No distortion of lower symmetry was looked for, except any that an order of spins or orbitals brings, so the crystal may be unstable against one.", "The hull is built from a list of measured and predicted phases of these elements, in the same method. Most of those were relaxed by a learned potential and then loosely by DFT, which in a few left the potential's cell as it was.", "In our tests the cohesive energies of 22 transition metals missed by 0.4 eV per atom on average, and a compound carries its elements' errors in proportion.", "The formation energy is relative to bcc Rb, bcc V, O₂ molecules and trigonal Se.", "In a chromate or an alkali metal's vanadate, the gap in r²SCAN+rVV10 can be too wide, as four were by 15 to 23% in our tests."], "values": {"formation_energy_eV_per_atom": -2.149, "energy_above_hull_meV_per_atom": 15, "cohesive_energy_eV_per_atom": 4.48, "band_gap_eV": 3.33, "gap_is_direct": true, "least_direct_gap_eV": 3.33, "density_g_per_cm3": 3.67, "volume_Å3_per_atom": 24.54, "magnetic_order": "none", "dimensions_of_bonding": 3, "is_polar": true, "nearest_neighbours_Å": {"V–O": 1.69, "V–Se": 2.39, "Rb–O": 2.85}, "neighbours": {"Rb": "4 O (2 at 2.85, 1 at 2.92 and 1 at 2.96 Å), 1 V at 3.45 Å and 2 Se at 3.48 and 3.51 Å", "V": "3 O at 1.69 Å and 1 Se at 2.39 Å [VO₃Se tetrahedron]", "O": "1 V at 1.69 Å and 4 Rb (2 at 2.85, 1 at 2.92 and 1 at 2.96 Å)", "Se": "1 V at 2.39 Å and 6 Rb (3 at 3.48 and 3 at 3.51 Å)"}, "shortest_distances_of_other_pairs_Å": {"Rb–Rb": 3.88}, "lowest_mixture_of_other_formulas": [{"formula": "Rb4V2O7", "space_group": "C2/m", "share_of_atoms": 0.696, "formation_energy_eV_per_atom": -2.495, "structure_is_by_analogy": true}, {"formula": "Rb2Se", "space_group": "Pnma", "share_of_atoms": 0.161, "formation_energy_eV_per_atom": -1.264, "structure_is_by_analogy": true}, {"formula": "Rb3VSe4", "space_group": "Pnma", "share_of_atoms": 0.143, "formation_energy_eV_per_atom": -1.274, "structure_is_from": "Alexandria"}], "energy_above_that_mixture_meV_per_atom": -26}, "structure": {"cell": {"a": 9.909, "c": 13.851}, "sites": [["Rb", "18b", 0.0031, 0.3141, 0], ["V", "6a", 0, 0, 0.2872], ["O", "18b", 0.0079, 0.1661, 0.8243], ["Se", "6a", 0, 0, 0.1145]], "relaxed_in": "r²SCAN+rVV10", "before_relaxation": {"source": "a calculated one, made by putting other elements into a structure from the Materials Project or the Crystallography Open Database and relaxing it with the learned potential PET-OMat", "space_group": "R3c", "cell": {"a": 10.094, "c": 14.404}, "sites": [["Rb", "18b", 0.0008, 0.312, 0], ["V", "6a", 0, 0, 0.287], ["O", "18b", 0.0062, 0.1659, 0.8233], ["Se", "6a", 0, 0, 0.1189]]}}, "notes_on_the_results": {"notes": ["The crystal lies 15 meV per atom above another structure of this formula, one built by analogy with a form of K₃VO₃Se, in space group P2_1/m. That structure has a formation energy of −2.164 eV per atom and 23.2 Å³ per atom, and is listed with 16 atoms in its primitive cell. On its own mesh of k-points, that structure's gap is 3.1 eV in r²SCAN+rVV10.", "The Rb₂Se in the mixture lies 3 meV per atom below a measured form, which is in space group Fm-3m (COD 1535077).", "No moments survive from a start with parallel spins.", "The band gap is direct, at Γ."], "on_the_method": {"known_error": "On compounds with a large volume per atom in our tests, it missed measured formation enthalpies by 0.06 eV per atom and volumes by 1.7% on average. Its competing phases and elements may have used any of our builds. Put on one zero, their energies agreed within 0.13 meV per atom in nine of ten, but about one magnetic run in fifty ended in another state."}}, "run_times": {"relaxation_and_ground_state": ["r²SCAN+rVV10 single point, 2 runs (16 atoms): 28 s (108 k-points) and 33 s (3×3×3 k-mesh, spin-polarised) on 4 vCPUs (Intel Xeon).", "r²SCAN+rVV10 relaxation (16 atoms, 3×3×3 k-mesh, 6 steps): 10 s on 16 vCPUs (Intel Xeon).", "r²SCAN+rVV10 single point with band energies (16 atoms, 3×3×3 k-mesh, bands at 42 k-points): 19 s on 16 vCPUs (Intel Xeon).", "r²SCAN+rVV10 single point with band energies (16 atoms, 3×3×3 k-mesh, bands at 19 k-points): 25 s on 4 vCPUs (Intel Xeon).", "Together these used 13 vCPU-minutes."]}}